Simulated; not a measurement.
{"formula": "AgTaF6", "space_group": "P4_2/mcm", "property": "large polarons", "method": {"name": "r²SCAN, by Fröhlich's model and Feynman's solution of it, from the band masses, the Born charges and the vibrations at Γ", "program": "dft", "known_error": "In our tests on six simple semiconductors and halides, the electrons' coupling lay within 20% of the value that follows from measurements in five (listed by Devreese, arXiv:cond-mat/0004497) and was half of it in CuCl (whose measured phonon we took from memory), and holes, edges of d or f bands and compounds of Pb, Bi or Po weren't tested."}, "notes": ["Spin–orbit coupling is left out. Where the edge is made of the p, d or f levels of Ta, it can change a mass severalfold, and the other values change with the mass.", "Masses are in electron masses, at the polar phonons' energy from each band edge, and α is the Fröhlich coupling. The model leaves out short-range forces, which can trap a carrier whatever its α.", "The remaining notes are on the crystal's structure and ground state.", "r²SCAN puts Cu's and Ag's filled d levels too high, so such a compound's gap is typically 1 to 2 eV too narrow, and can close.", "With spin–orbit coupling a gap in r²SCAN is usually too narrow, so it needn't be nearer the real one than the gap without."], "caution": "Some of these results are doubtful; see the notes after them.", "values": {"electron_frohlich_coupling": null, "electron_polaron_binding_meV": null, "electron_polaron_mass_m_e": null, "hole_frohlich_coupling": null, "hole_polaron_binding_meV": null, "hole_polaron_mass_m_e": null, "mean_longitudinal_polar_phonon_meV": null}, "structure": {"cell": {"a": 5.007, "c": 9.383}, "sites": [["Ag", "2b", 0, 0, 0.25], ["Ta", "2c", 0.5, 0.5, 0], ["F", "4i", 0.2303, 0.2303, 0], ["F", "8o", 0.308, 0.308, 0.3575]], "relaxed_in": "r²SCAN", "starting_structure": "a measured one from the Crystallography Open Database"}, "ground_state": {"method": "r²SCAN", "program": "dft", "energy_above_hull_meV_per_atom": 0, "magnetic_order": "none"}, "notes_on_the_results": {"notes": ["A vibration at Γ is imaginary, at 32i cm⁻¹, so the crystal would distort. That vibration's kinetic energy is 100% F.", "ε∞ is 2.47. What follows is for the undistorted crystal, and leaves out any vibration that stays imaginary with the long wave's own field. By the others, 1/ε∞ − 1/ε₀, as a mean over directions, is 0.311. The longitudinal polar modes that screen most lie between 7 and 81 meV. One mean stands for them only roughly. Of all this, only ε∞ counts as a value.", "Electrons, at Γ: the conductivity mass is 0.93, and α uses ⟨√m⟩² = 0.93. Summed over the polar modes, α is 7.63, and with a mean phonon of 27 meV the length √(ħ/2mω) is 12.3 Å. The polaron is bound by 244 meV, and its mass is 23. The polaron's binding and mass are unsure, since so strongly coupled a carrier may well trap itself and hop, which a large polaron's model doesn't describe. None of these numbers for the electrons counts as a value, since the crystal would distort.", "Holes, at M: the conductivity mass is 3.0, and α uses ⟨√m⟩² = 3.1. Summed over the polar modes, α is 13.79, and with a mean phonon of 27 meV the length √(ħ/2mω) is 6.8 Å. The polaron is bound by 619 meV, and its mass is 1700. The polaron's binding and mass are unsure, since so strongly coupled a carrier may well trap itself and hop, which a large polaron's model doesn't describe. None of these numbers for the holes counts as a value, since the crystal would distort, and since in r²SCAN another valley, or a flat stretch of the band, lies within 0.05 eV of their edge, and the model leaves that out."]}, "run_times": {"this_property": ["r²SCAN DFPT Γ-point phonons, permittivity and Born charges with their ground state (16 atoms, 75 k-points): 5.0 min on 16 vCPUs (AMD EPYC).", "r²SCAN single point with band energies, 5 runs (16 atoms, 75 k-points): from 6 s (bands at 11 k-points) to 14 s (bands at 49 k-points) on 4 vCPUs (AMD EPYC), summing to 47 s.", "Together these used 84 vCPU-minutes."]}}